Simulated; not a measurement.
{"formula": "SrNiIO6", "space_group": "C2", "property": "relaxed structure and formation energy", "method": {"name": "r²SCAN", "program": "our DFT code", "known_error": "On oxides and halides in our tests, it missed measured formation enthalpies by 0.07 eV per atom and volumes by 1% on average. Its competing phases and elements may have used any of our builds. Put on one zero, their energies agreed within 0.13 meV per atom in nine of ten, but about one magnetic run in fifty ended in another state."}, "notes": ["A learned potential took the relaxation's first steps, and DFT finished it. No distortion of lower symmetry was looked for, except any that an order of spins or orbitals brings, so the crystal may be unstable against one.", "The values with spin–orbit coupling rest on a further run, with no atom moved and the spins started along c. All the others leave it out. In our tests on six compounds, our DFT code and VASP differed by 0.01 eV per atom on average in the coupling's effect on the formation energy.", "The hull is built from a list of measured and predicted phases of these elements, in the same method. Most of those were relaxed by a learned potential and then loosely by DFT, which in a few left the potential's cell as it was.", "In our tests the cohesive energies of 22 transition metals missed by 0.4 eV per atom on average, and a compound carries its elements' errors in proportion.", "A label such as O1 counts that element's sites, in the structure's order.", "Our list of phases has no other structure of this formula, so none was compared.", "r²SCAN can choose the wrong magnetic order, or give one to a crystal that really has none."], "caution": "Some of these results are doubtful; see the notes after them.", "structure": {"cell": {"a": 5.161, "b": 8.637, "c": 5.422, "beta": 91.46}, "sites": [["Sr", "2a", 0, 0, 0], ["Ni", "2b", 0, 0.6724, 0.5], ["I", "2b", 0, 0.3371, 0.5], ["O", "4c", 0.1216, 0.5077, 0.6946], ["O", "4c", 0.1726, 0.2009, 0.7109], ["O", "4c", 0.1935, 0.8225, 0.6864]], "relaxed_in": "r²SCAN", "before_relaxation": {"source": "a calculated one from the Alexandria database", "space_group": "C2", "cell": {"a": 5.242, "b": 8.771, "c": 5.446, "beta": 91.31}, "sites": [["Sr", "2a", 0, 0, 0], ["Ni", "2b", 0, 0.6707, 0.5], ["I", "2b", 0, 0.3346, 0.5], ["O", "4c", 0.1194, 0.5039, 0.6977], ["O", "4c", 0.1724, 0.1994, 0.7119], ["O", "4c", 0.1957, 0.8207, 0.6896]]}}, "values": {"formation_energy_eV_per_atom": -1.316, "energy_above_hull_meV_per_atom": 0, "cohesive_energy_eV_per_atom": 4.07, "band_gap_eV": 0.68, "gap_is_direct": false, "least_direct_gap_eV": 0.81, "density_g_per_cm3": 5.07, "volume_Å3_per_atom": 13.42, "magnetic_order": "ferromagnetic", "kind_of_order_is_decided_in_this_method": false, "net_moment_μB_per_formula_unit": 1.0, "formation_energy_with_spin_orbit_eV_per_atom": -1.306, "band_gap_with_spin_orbit_eV": 0.68, "dimensions_of_bonding": 3, "is_polar": true, "nearest_neighbours_Å": {"I–O": 1.85, "Ni–O": 1.87, "Sr–O": 2.52}, "neighbours": {"Sr": "6 O (4 at 2.52 and 2 at 2.53 Å) [SrO₆ octahedron, angles 81 to 105°]", "Ni": "6 O (2 at 1.87, 2 at 1.91 and 2 at 2.08 Å) [NiO₆ octahedron, uneven bonds, angles 78 to 98°]", "I": "6 O (2 at 1.85, 2 at 1.90 and 2 at 1.91 Å) [IO₆ octahedron, angles 79 to 101°]", "O1": "1 Ni at 1.87 Å, 1 I at 1.91 Å (Ni–O–I 100°) and 1 Sr at 2.53 Å", "O2": "1 I at 1.85 Å, 1 Ni at 2.08 Å (I–O–Ni 97°) and 1 Sr at 2.52 Å", "O3": "1 I at 1.90 Å, 1 Ni at 1.91 Å (I–O–Ni 101°) and 1 Sr at 2.52 Å"}, "shortest_distances_of_other_pairs_Å": {"Sr–Ni": 3.92}, "lowest_mixture_of_other_formulas": [{"formula": "Sr(IO3)2", "space_group": "P-1", "share_of_atoms": 0.375, "formation_energy_eV_per_atom": -1.135}, {"formula": "Ni2O3", "space_group": "R-3c", "share_of_atoms": 0.278, "formation_energy_eV_per_atom": -1.069, "structure_is_by_analogy": true}, {"formula": "Sr5I2O12", "space_group": "Pnma", "share_of_atoms": 0.264, "formation_energy_eV_per_atom": -2.079, "structure_is_by_analogy": true}, {"formula": "O2", "space_group": "C2/m", "share_of_atoms": 0.083, "formation_energy_eV_per_atom": -0.028, "structure_is_from": "the Materials Project"}], "energy_above_that_mixture_meV_per_atom": -43}, "notes_on_the_results": {"notes": ["Through its 6 O, Sr shares corners with 6 Ni and 6 I. Through its 6 O, Ni shares edges with 3 I, and corners with 6 Sr. Through its 6 O, I shares edges with 3 Ni, and corners with 6 Sr.", "The formation energy is relative to fcc Sr (ferromagnetic in r²SCAN, unlike the real metal; the moments lower that metal by about 8 meV per Sr atom), ferromagnetic fcc Ni, solid I₂ and O₂ molecules.", "The relaxed crystal is itself among the listed phases, one from Alexandria.", "The magnetic order is undecided, since the lowest states are too close to rank with confidence.", "The gap depends on the order: in r²SCAN and on the same k-points, another state, with opposed spins and no net moment, has a gap that is 0.06 eV wider.", "The band gap is indirect, from the zone-boundary point k = (0, 0, 0.5) to the zone-boundary point k = (0, 1, 0.5). Both edges of the gap belong to the majority spin. The least direct gap within one spin lies at the zone-boundary point k = (0, 1, 0.5). Here k is in the reciprocal axes of the conventional cell.", "Without a U, the gap in r²SCAN of a compound with moments on an open d shell can be several times too narrow."]}, "run_times": {"relaxation_and_ground_state": ["The learned potential PET-OMat, first guess at the structure, which DFT may not use (9 atoms): 10 s on 4 vCPUs (AMD EPYC).", "Our DFT code, r²SCAN single point, 6 runs (9 atoms): from 19 s (144 k-points, light settings) to 54 s (192 k-points, spin-polarised, light settings) on 4 vCPUs (Intel Xeon), summing to 3.9 min.", "Our DFT code, r²SCAN single point, 6 runs (spin-polarised): from 13 s (18 atoms, 96 k-points, light settings) to 24 s (18 atoms, 72 k-points, light settings) on 16 vCPUs (Intel Xeon), summing to 1.9 min.", "Our DFT code, r²SCAN relaxation, 4 runs (spin-polarised): from 18 s (9 atoms, 300 k-points, 2 steps) to 37 s (9 atoms, 144 k-points, 9 steps) on 16 vCPUs (Intel Xeon), summing to 1.7 min.", "Our DFT code, r²SCAN single point with band energies, 2 runs (9 atoms, 360 k-points, spin-polarised): 29 s (bands at 40 k-points) and 48 s (bands at 297 k-points) on 16 vCPUs (Intel Xeon).", "Our DFT code, r²SCAN single point with band energies (9 atoms, 90 k-points, bands at 19 k-points, spin-polarised): 24 s on 4 vCPUs (Intel Xeon).", "Our DFT code, r²SCAN+SOC single point with band energies (9 atoms, 90 k-points, bands at 19 k-points): 18 s on 16 vCPUs (Intel Xeon).", "Together these used 1.7 vCPU-hours."]}}